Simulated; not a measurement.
{"formula": "Ba2Ti2Fe2As4O", "space_group": "I4/mmm", "property": "surface energy and work function", "of": {"face": "(1 0 3)", "terminations": ["TiO, with As at 0.38 Å beneath it as cut", "As, with Fe at 0.55 Å beneath it as cut"]}, "method": {"name": "r²SCAN on a slab", "program": "dft"}, "notes": ["Those differ slightly, which adds to the error of any difference between the runs, and can by itself fail a check.", "The slab's two sides differ, so its energy and stress are their means, and any pair of numbers is in the order of the terminations.", "The slab is bare and stoichiometric. A learned potential (PET-OMat) chose its cut and starting positions, from which r²SCAN relaxed it, with its middle held.", "The remaining notes are on the crystal's structure and ground state.", "In square sheets of Fe in tetrahedra, r²SCAN gives moments that are too large, and often a gap. Real crystals with such sheets are mostly metals, with smaller moments or, as in FeSe and LiFeAs, no magnetic order.", "r²SCAN can give a metal moments that are too large, or that the real one lacks, and can choose the wrong order."], "caution": "Some of these results are doubtful; see the notes after them.", "structure": {"cell": {"a": 4.043, "c": 27.907}, "sites": [["Ba", "4e", 0, 0, 0.132], ["Ti", "4c", 0, 0.5, 0], ["Fe", "4d", 0, 0.5, 0.25], ["As", "4e", 0, 0, 0.2991], ["As", "4e", 0, 0, 0.4362], ["O", "2a", 0, 0, 0]], "relaxed_in": "r²SCAN", "starting_structure": "a measured one from the Crystallography Open Database", "slab": {"atoms": 66, "thickness_A": 11.1, "surface_cell": {"a": 8.09, "b": 15.34, "gamma": 82.7}}}, "values": {"mean_surface_energy_J_per_m2": null, "work_function_eV": null}, "ground_state": {"method": "r²SCAN", "program": "dft", "energy_above_hull_meV_per_atom": 1, "magnetic_order": "ferrimagnetic"}, "notes_on_the_results": {"notes": ["The slab, or the cell that it's set against, may not have kept the crystal's state of spins and orbitals. So its figures are unreliable, and none is given as a value.", "The cut breaks 13.0 Ba–As (3.42 to 3.46 Å), 3.3 Fe–As (2.44 Å), 3.3 Fe–Fe (2.84 to 2.88 Å), 3.3 Ti–As (2.69 to 2.70 Å), 3.3 Ti–Ti (2.84 to 2.88 Å), 1.6 Ba–O (3.68 Å) and 1.6 Ti–O (2.02 Å) bonds per nm², for the two new faces together.", "The remaining notes are on the crystal's structure and ground state.", "In its magnetic order, a distortion strains the crystal by up to 0.7%, which is averaged out in the structure that is given."], "on_the_method": {"known_error": "None applies, since it gives no value."}}, "run_times": {"this_property": ["The learned potential PET-OMat, first guess at the structure, which DFT may not use (22 atoms): 10 s on 4 vCPUs (AMD EPYC).", "The learned potential PET-OMat, screening and relaxations of candidate slabs, 3 runs (at most 96 atoms): from 64 s (1 face) to 2.8 min (10 faces) on 16 vCPUs, summing to 5.0 min.", "r²SCAN relaxation in a fixed cell, 3 runs (spin-polarised, cell with vacuum): from 8.3 min (22 atoms, 49 k-points, 4 steps) to 15 h (66 atoms, 15 k-points, 7 steps) on 16 vCPUs (AMD EPYC), summing to 21 h.", "r²SCAN single point (22 atoms, 100 k-points, spin-polarised, cell with vacuum): 6.1 min on 16 vCPUs (AMD EPYC).", "r²SCAN single point, 3 runs (22 atoms, spin-polarised): from 2.6 min (500 k-points) to 4.0 min (504 k-points) on 16 vCPUs (AMD EPYC), summing to 10 min.", "r²SCAN single point, 2 runs (66 atoms, 28 k-points, spin-polarised, cell with vacuum): 7.5 to 9.5 min each on 32 vCPUs (AMD EPYC).", "r²SCAN relaxation in a fixed cell, unfinished, 2 runs (66 atoms, 15 k-points, spin-polarised, cell with vacuum): 6.9 to 7.2 h each on 16 vCPUs (AMD EPYC).", "r²SCAN relaxation in a fixed cell, with its SCF unconverged (66 atoms, 15 k-points, spin-polarised, cell with vacuum): 2.9 h on 16 vCPUs (AMD EPYC).", "r²SCAN relaxation in a fixed cell, out of memory (66 atoms, 15 k-points, spin-polarised, cell with vacuum): 3 s on 32 vCPUs (AMD EPYC).", "Together these used 617 vCPU-hours.", "These runs were for 5 cuts of its faces together."]}}